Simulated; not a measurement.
{"formula": "Fe2CuGe2", "space_group": "Pmma", "property": "relaxed structure and formation energy", "method": {"name": "r²SCAN", "program": "dft", "known_error": "On magnetic metals in our tests, it missed measured formation enthalpies by 0.08 eV per atom and volumes by 2% on average. Its competing phases and elements may have used one too. Put on one zero, their energies agreed within 0.13 meV per atom in nine of ten, but about one magnetic run in fifty ended in another state."}, "notes": ["A learned potential took the relaxation's first steps, and DFT finished it. No distortion of lower symmetry was looked for, except any that an order of spins or orbitals brings, so the crystal may be unstable against one.", "The hull is built from a list of measured and predicted phases of these elements, in the same method. Most of those were relaxed by a learned potential and then loosely by DFT, which in a few left the potential's cell as it was.", "In our tests the cohesive energies of 22 transition metals missed by 0.4 eV per atom on average, and a compound carries its elements' errors in proportion.", "The states at the Fermi level are averaged over about 0.1 eV.", "A label such as Fe1 counts that element's sites, in the structure's order.", "The formation energy is relative to ferromagnetic bcc Fe, fcc Cu and diamond Ge.", "Our list of phases has no other structure of this formula, so none was compared.", "r²SCAN puts the magnetic metals Cr, Fe and Co too low in energy beside many of their compounds, so one that has been made can seem unstable, most of all where that element is among its competing phases. In our tests, the formation energies of CoSb, Co₂P, Zr₂Co, HfCo₂, FeGe, FeSi and Cr₃Si lay about 0.1 to 0.2 eV per atom above measured ones, but those of Pt's alloys with Cr or Fe (CrPt₃, FePt, FePt₃ and Fe₃Pt) lay about as far below.", "r²SCAN can give a metal moments that are too large, or that the real one lacks, and can choose the wrong order."], "caution": "Some of these results are doubtful; see the notes after them.", "structure": {"cell": {"a": 4.918, "b": 3.97, "c": 6.92}, "sites": [["Fe", "2a", 0, 0, 0], ["Fe", "2e", 0.25, 0, 0.3447], ["Cu", "2d", 0, 0.5, 0.5], ["Ge", "2e", 0.25, 0, 0.6913], ["Ge", "2f", 0.25, 0.5, 0.1356]], "relaxed_in": "r²SCAN", "before_relaxation": {"source": "a measured one from the Crystallography Open Database", "space_group": "Pmma", "cell": {"a": 4.978, "b": 3.97, "c": 6.777}, "sites": [["Fe", "2a", 0, 0, 0], ["Fe", "2e", 0.25, 0, 0.346], ["Cu", "2d", 0, 0.5, 0.5], ["Ge", "2e", 0.25, 0, 0.697], ["Ge", "2f", 0.25, 0.5, 0.126]]}}, "values": {"formation_energy_eV_per_atom": 0.011, "energy_above_hull_meV_per_atom": 52, "cohesive_energy_eV_per_atom": 4.19, "band_gap_eV": 0.0, "states_at_fermi_level_per_eV_per_atom": 0.28, "unenhanced_sommerfeld_coefficient_mJ_per_K2_per_mol_of_atoms": 0.65, "density_g_per_cm3": 7.88, "volume_Å3_per_atom": 13.51, "magnetic_order": "antiferromagnetic", "kind_of_order_is_decided_in_this_method": true, "net_moment_μB_per_formula_unit": 0.0, "dimensions_of_bonding": 3, "is_polar": false, "nearest_neighbours_Å": {"Fe–Ge": 2.4, "Cu–Cu": 2.46, "Fe–Fe": 2.46}, "neighbours": {"Fe1": "4 Fe (2 at 2.46 and 2 at 2.68 Å) and 6 Ge (2 at 2.47 and 4 at 2.52 Å)", "Fe2": "5 Ge (1 at 2.40, 2 at 2.46 and 2 at 2.47 Å), 4 Cu at 2.57 Å and 2 Fe at 2.68 Å", "Cu": "2 Cu at 2.46 Å, 4 Fe at 2.57 Å and 6 Ge (4 at 2.68 and 2 at 2.81 Å)", "Ge1": "5 Fe (1 at 2.40 and 4 at 2.47 Å) and 4 Cu at 2.68 Å", "Ge2": "6 Fe (2 at 2.46 and 4 at 2.52 Å) and 2 Cu at 2.81 Å"}, "shortest_distances_of_other_pairs_Å": {"Ge–Ge": 3.09}, "lowest_mixture_of_other_formulas": [{"formula": "Fe3Ge", "space_group": "Pm-3m", "share_of_atoms": 0.533, "formation_energy_eV_per_atom": -0.075, "structure_is_from": "the Materials Project"}, {"formula": "Ge", "share_of_atoms": 0.267}, {"formula": "Cu", "share_of_atoms": 0.2}], "energy_above_that_mixture_meV_per_atom": 52}, "measured": ["Measured at an unlisted temperature: a = 4.978 Å, b = 3.970 Å and c = 6.777 Å (Soviet Physics, Crystallography 32, 35, 1987; COD 1540756). The relaxed volume is 0.9% larger. In the measured cell, the relaxed fractional coordinates put every atom within 0.07 Å of its measured place.", "The measured magnetic order of its Fe atoms is antiferromagnetic, in an incommensurate spin-density wave, at 4 K, by neutron diffraction, on a powder (May et al., Scientific Reports, 2016).", "The measured Néel temperature is 180.8 K, by Mössbauer spectroscopy, on a powder (Bud'ko et al., arXiv:1706.07874, 2017).", "The measured Debye temperature is 385 K, from the low-temperature heat capacity, on a polycrystal (May et al., Scientific Reports, 2016).", "The measured Sommerfeld coefficient is 25.2 mJ/K² per mole of formula units, at a low temperature, from the heat capacity, on a polycrystal (May et al., Scientific Reports, 2016).", "The measured hyperfine field of its Fe atoms is 8.19 T, the largest, at about half of the iron atoms, extrapolated to 0 K, by Mössbauer spectroscopy, on a powder (Bud'ko et al., arXiv:1706.07874, 2017).", "A real order can be non-collinear, or repeat over a longer distance than any of the few arrangements that are calculated.", "Measured: Sommerfeld coefficient 5.04 mJ/(K² mol of atoms) (at a low temperature, from the heat capacity, on a polycrystal).", "Measured: volume 13.39 Å³/atom (diffraction)."], "notes_on_the_results": {"notes": ["The relaxed crystal is itself among the listed phases, one from the Materials Project, and the Materials Project or the COD lists a sample in its space group.", "Against the structure on which the magnetic orders were first compared, the lowest one's relaxation strains the crystal by up to 2.6% and shifts atoms by up to 0.12 Å.", "It has no gap, as the valence and conduction bands overlap, by at least 0.43 eV."]}, "run_times": {"relaxation_and_ground_state": ["r²SCAN single point, 19 runs: from 8 s (10 atoms, 72 k-points, spin-polarised) to 3.2 min (20 atoms, 320 k-points, spin-polarised) on 4 vCPUs, summing to 17 min.", "r²SCAN relaxation, 5 runs (spin-polarised): from 96 s (10 atoms, 280 k-points, 7 steps) to 3.8 min (20 atoms, 144 k-points, 7 steps) on 4 vCPUs, summing to 11 min.", "r²SCAN single point (20 atoms, 168 k-points, spin-polarised, light settings): 1.8 min on 4 vCPUs (AMD EPYC).", "r²SCAN single point with band energies, 2 runs (20 atoms, 320 k-points, spin-polarised): 34 s (bands at 30 k-points) and 52 s (bands at 166 k-points) on 16 vCPUs (AMD EPYC).", "r²SCAN single point with band energies (20 atoms, 320 k-points, bands at 32 k-points, spin-polarised): 4 s on one H100 GPU.", "Together these used 2.4 vCPU-hours and 4 s of an H100."]}}